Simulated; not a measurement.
{"series": "Fluorite oxides with 2 uncompensated anion vacancies, in a cell of 32 formula units, as a (001) film at +2% strain", "what_changes": "the host", "about": "These values are gathered from the members' own records, and the series may have further members that aren't given here. A pair of members is compared in the methods that have both. The methods disagree on it if two put it in opposite orders, each by more than any stated margin, and it's otherwise too close to tell if one is within that margin. Signs are counted likewise. A percentage is null where the mean size is within the margin. Agreement between methods doesn't show that they're right.", "quantities": [{"quantity": "the monoclinic (P2₁/c) phase's energy over that of the polar phase in the film's named orientation, in meV per formula unit", "methods_and_checks": ["DFT, from structures that the learned potential PET-MAD proposed. Each semilocal functional has its own relaxations, and any other method is a single point on those of r²SCAN+rVV10. A film is a bulk cell, strained from its own composition's stress-free polar phase. This phase takes its lowest orientation on that plane in r²SCAN+rVV10, while the polar one that it's set against isn't turned. The other methods mostly keep that orientation, which needn't be their lowest. The nearest checks against measurements follow, for r²SCAN+rVV10. The tetragonal phase's energy over the monoclinic's at 0 K, against the heats of that change in hot HfO2 and ZrO2: 28% too high on 2 values (mark 30%); the change is 98% off. This missed our marks. Whether the dopants with which one lab found a high remanent polarisation (Y, La, Sr, Ba, Nd, Sm and Er) favour polar over monoclinic HfO2, at 6.25%, more than those with a low one (Al, Ga, In, Mg, Co and Ni): 42 of 42 pairs go the right way. This met our marks. The order within either group wasn't tested. Which way HfO2's phases move with more Y, Sr, Ba, Mg or Ce, against experiment: 5 of 6 go the right way. This met our marks. The wrong one is Mg's."], "members": [{"member": "Hf0.5Zr0.5O2", "note": "A cell that was begun as the tetragonal phase ended nearest to the monoclinic one, 6.6 meV per formula unit lower in r²SCAN+rVV10, and isn't counted.", "r²SCAN": -75.6, "PBEsol": -71.9, "LDA": -60.5, "HSE06": -85.6}, {"member": "HfO2", "r²SCAN+rVV10": -66.5, "r²SCAN": -84.9, "PBEsol": -81.6, "LDA": -72.3, "HSE06": -85.3}, {"member": "ZrO2", "r²SCAN+rVV10": -56.4, "r²SCAN": -73.3, "PBEsol": -72.5, "LDA": -60.8, "HSE06": -92.7}]}, {"quantity": "the best-oriented polar phase's energy over that of the polar phase in the film's named orientation, in meV per formula unit", "methods_and_checks": ["DFT, from structures that the learned potential PET-MAD proposed. Each semilocal functional has its own relaxations, and any other method is a single point on those of r²SCAN+rVV10. A film is a bulk cell, strained from its own composition's stress-free polar phase. This phase takes its lowest orientation on that plane in r²SCAN+rVV10, while the polar one that it's set against isn't turned. The other methods mostly keep that orientation, which needn't be their lowest. The nearest checks against measurements follow, for r²SCAN+rVV10. The tetragonal phase's energy over the monoclinic's at 0 K, against the heats of that change in hot HfO2 and ZrO2: 28% too high on 2 values (mark 30%); the change is 98% off. This missed our marks. Whether the dopants with which one lab found a high remanent polarisation (Y, La, Sr, Ba, Nd, Sm and Er) favour polar over monoclinic HfO2, at 6.25%, more than those with a low one (Al, Ga, In, Mg, Co and Ni): 42 of 42 pairs go the right way. This met our marks. The order within either group wasn't tested. Which way HfO2's phases move with more Y, Sr, Ba, Mg or Ce, against experiment: 5 of 6 go the right way. This met our marks. The wrong one is Mg's."], "members": [{"member": "Hf0.5Zr0.5O2", "r²SCAN+rVV10": -6.8, "r²SCAN": -7.6, "PBEsol": -5.6, "LDA": -4.0, "HSE06": -7.9}, {"member": "HfO2", "r²SCAN+rVV10": -8.6, "r²SCAN": -9.3, "PBEsol": -7.5, "LDA": -6.3, "HSE06": -7.5}, {"member": "ZrO2", "r²SCAN+rVV10": -5.9, "r²SCAN": -6.7, "PBEsol": -4.8, "LDA": -3.0, "HSE06": -8.3}], "agreement": {"margin": 2.0, "all methods": {"on_each_member's_sign": {"agree": 3, "disagree": 0}, "on_each_pair's_order": {"agree": 0, "disagree": 0, "too_close_to_tell": 3}}, "r²SCAN against r²SCAN+rVV10": {"on_each_member's_sign": {"agree": 3, "disagree": 0}, "on_each_pair's_order": {"agree": 1, "disagree": 0, "too_close_to_tell": 2}, "mean_difference": -0.767, "mean_absolute_difference_as_percent_of_the_mean_size": 10.8, "mean_absolute_difference_in_changes_between_members_as_percent_of_their_mean_size": null}, "PBEsol against r²SCAN+rVV10": {"on_each_member's_sign": {"agree": 3, "disagree": 0}, "on_each_pair's_order": {"agree": 1, "disagree": 0, "too_close_to_tell": 2}, "mean_difference": 1.13, "mean_absolute_difference_as_percent_of_the_mean_size": 16.0, "mean_absolute_difference_in_changes_between_members_as_percent_of_their_mean_size": null}, "LDA against r²SCAN+rVV10": {"on_each_member's_sign": {"agree": 3, "disagree": 0}, "on_each_pair's_order": {"agree": 1, "disagree": 0, "too_close_to_tell": 2}, "mean_difference": 2.67, "mean_absolute_difference_as_percent_of_the_mean_size": 37.6, "mean_absolute_difference_in_changes_between_members_as_percent_of_their_mean_size": null}, "HSE06 against r²SCAN+rVV10": {"on_each_member's_sign": {"agree": 3, "disagree": 0}, "on_each_pair's_order": {"agree": 0, "disagree": 0, "too_close_to_tell": 3}, "mean_difference": -0.8, "mean_absolute_difference_as_percent_of_the_mean_size": 21.6, "mean_absolute_difference_in_changes_between_members_as_percent_of_their_mean_size": null}}}, {"quantity": "the polar phase's gap, in eV", "methods_and_checks": ["DFT, from structures that the learned potential PET-MAD proposed. Each semilocal functional has its own relaxations, and any other method is a single point on those of r²SCAN+rVV10. A film is a bulk cell, strained from its own composition's stress-free polar phase. The gap counts a defect's level. The nearest checks against measurements follow. The HSE06 gap, against a film of Hf0.5Zr0.5O2: 6% too high on 1 value (mark 10%). This met our marks."], "members": [{"member": "Hf0.5Zr0.5O2", "r²SCAN+rVV10": 1.66, "r²SCAN": 1.64, "PBEsol": 1.35, "LDA": 1.33, "HSE06": 2.27}, {"member": "HfO2", "r²SCAN+rVV10": 1.52, "r²SCAN": 1.52, "PBEsol": 1.24, "LDA": 1.21, "HSE06": 2.09}, {"member": "ZrO2", "r²SCAN+rVV10": 1.54, "r²SCAN": 1.52, "PBEsol": 1.23, "LDA": 1.2, "HSE06": 2.14}], "agreement": {"margin": 0.03, "all methods": {"on_each_member's_sign": {"agree": 3, "disagree": 0}, "on_each_pair's_order": {"agree": 2, "disagree": 0, "too_close_to_tell": 1}}, "r²SCAN against r²SCAN+rVV10": {"on_each_member's_sign": {"agree": 3, "disagree": 0}, "on_each_pair's_order": {"agree": 2, "disagree": 0, "too_close_to_tell": 1}, "mean_difference": -0.0133, "mean_absolute_difference_as_percent_of_the_mean_size": 0.8, "mean_absolute_difference_in_changes_between_members_as_percent_of_their_mean_size": 14.3}, "PBEsol against r²SCAN+rVV10": {"on_each_member's_sign": {"agree": 3, "disagree": 0}, "on_each_pair's_order": {"agree": 2, "disagree": 0, "too_close_to_tell": 1}, "mean_difference": -0.3, "mean_absolute_difference_as_percent_of_the_mean_size": 19.1, "mean_absolute_difference_in_changes_between_members_as_percent_of_their_mean_size": 21.4}, "LDA against r²SCAN+rVV10": {"on_each_member's_sign": {"agree": 3, "disagree": 0}, "on_each_pair's_order": {"agree": 2, "disagree": 0, "too_close_to_tell": 1}, "mean_difference": -0.327, "mean_absolute_difference_as_percent_of_the_mean_size": 20.8, "mean_absolute_difference_in_changes_between_members_as_percent_of_their_mean_size": 21.4}, "HSE06 against r²SCAN+rVV10": {"on_each_member's_sign": {"agree": 3, "disagree": 0}, "on_each_pair's_order": {"agree": 2, "disagree": 0, "too_close_to_tell": 1}, "mean_difference": 0.593, "mean_absolute_difference_as_percent_of_the_mean_size": 37.7, "mean_absolute_difference_in_changes_between_members_as_percent_of_their_mean_size": 28.6}}}, {"quantity": "the barrier to uniform reversal across the cation planes, in meV per formula unit", "methods_and_checks": ["DFT, from structures that the learned potential PET-MAD proposed. Each semilocal functional has its own relaxations, and any other method is a single point on those of r²SCAN+rVV10. A film is a bulk cell, strained from its own composition's stress-free polar phase. A barrier is its top over the starting state, so it leaves out the larger climb from any lower structure on the way. Barriers have no measured values. The nearest checks against measurements follow, for r²SCAN+rVV10. The steepest slope of a uniform reversal's energy against its polarisation, on the route where it's least, against the coercive fields along c of (111) HfO2 films with Ce, Y or Zr: 7.7 times as large on 5 values (mark 50%). This missed our marks. Films switch by nuclei and moving walls."], "members": [{"member": "Hf0.5Zr0.5O2", "r²SCAN+rVV10": 122.1, "r²SCAN": 143.7, "PBEsol": 122.7, "LDA": 105.1, "HSE06": 164.5}, {"member": "HfO2", "r²SCAN+rVV10": 140.8, "r²SCAN": 163.1, "PBEsol": 140.2, "LDA": 122.9, "HSE06": 182.5}, {"member": "ZrO2", "r²SCAN+rVV10": 106.6, "r²SCAN": 127.9, "PBEsol": 108.1, "LDA": 89.7, "HSE06": 150.8}], "agreement": {"margin": 2.0, "all methods": {"on_each_member's_sign": {"agree": 3, "disagree": 0}, "on_each_pair's_order": {"agree": 3, "disagree": 0}}, "r²SCAN against r²SCAN+rVV10": {"on_each_member's_sign": {"agree": 3, "disagree": 0}, "on_each_pair's_order": {"agree": 3, "disagree": 0}, "mean_difference": 21.7, "mean_absolute_difference_as_percent_of_the_mean_size": 17.6, "mean_absolute_difference_in_changes_between_members_as_percent_of_their_mean_size": 2.9}, "PBEsol against r²SCAN+rVV10": {"on_each_member's_sign": {"agree": 3, "disagree": 0}, "on_each_pair's_order": {"agree": 3, "disagree": 0}, "mean_difference": 0.5, "mean_absolute_difference_as_percent_of_the_mean_size": 0.7, "mean_absolute_difference_in_changes_between_members_as_percent_of_their_mean_size": 6.1}, "LDA against r²SCAN+rVV10": {"on_each_member's_sign": {"agree": 3, "disagree": 0}, "on_each_pair's_order": {"agree": 3, "disagree": 0}, "mean_difference": -17.3, "mean_absolute_difference_as_percent_of_the_mean_size": 14.0, "mean_absolute_difference_in_changes_between_members_as_percent_of_their_mean_size": 2.9}, "HSE06 against r²SCAN+rVV10": {"on_each_member's_sign": {"agree": 3, "disagree": 0}, "on_each_pair's_order": {"agree": 3, "disagree": 0}, "mean_difference": 42.8, "mean_absolute_difference_as_percent_of_the_mean_size": 34.7, "mean_absolute_difference_in_changes_between_members_as_percent_of_their_mean_size": 7.3}}}, {"quantity": "the barrier on the lowest free path found, in meV per formula unit", "methods_and_checks": ["DFT, from structures that the learned potential PET-MAD proposed. Each semilocal functional has its own relaxations, and any other method is a single point on those of r²SCAN+rVV10. A film is a bulk cell, strained from its own composition's stress-free polar phase. A barrier is its top over the starting state, so it leaves out the larger climb from any lower structure on the way. On a free path the rows of atoms needn't reverse in step, so its barrier depends on the cell's size. The main method is r²SCAN+rVV10. The other methods have only the saddle that is highest in the main one. Barriers have no measured values. The nearest checks against measurements follow, for r²SCAN+rVV10. The steepest slope of a uniform reversal's energy against its polarisation, on the route where it's least, against the coercive fields along c of (111) HfO2 films with Ce, Y or Zr: 7.7 times as large on 5 values (mark 50%). This missed our marks. Films switch by nuclei and moving walls."], "members": [{"member": "Hf0.5Zr0.5O2", "note": "Its own record lists a doubt. In r²SCAN and PBEsol no saddle was found near the free path's top, so it has no value there. In PET-MAD the free path passes through a structure 76 meV per formula unit below both polar states. The barrier that is given counts from the start, and the climb out of that structure is larger. On the free path HSE06 has only a point at the r²SCAN+rVV10 top, and is much lower there. Its own top may lie elsewhere on that path and be higher. The free path's top lies at 0.43 eV a cell in PET-MAD and 0.88 in r²SCAN+rVV10, where an atom has moved 0.45 Å from the path. So the search is a poor guide here, and it wasn't tested that this saddle still joins the two states.", "r²SCAN+rVV10": 27.8, "LDA": 29.6, "HSE06": 4.2}, {"member": "HfO2", "note": "Its rows are in step at its top. Its own record lists a doubt. In PET-MAD the free path passes through a structure 84 meV per formula unit below both polar states. The barrier that is given counts from the start, and the climb out of that structure is larger. The free path's top lies at 0.51 eV a cell in PET-MAD and 1.11 in r²SCAN+rVV10, where an atom has moved 0.19 Å from the path. So the search is a poor guide here, and it wasn't tested that this saddle still joins the two states.", "r²SCAN+rVV10": 34.7, "r²SCAN": 26.8, "PBEsol": 30.3, "LDA": 39.4, "HSE06": 24.7}, {"member": "ZrO2", "note": "Its own record lists a doubt. In r²SCAN no saddle was found near the free path's top, so it has no value there. In PET-MAD the free path passes through a structure 68 meV per formula unit below both polar states. The barrier that is given counts from the start, and the climb out of that structure is larger. On the free path HSE06 has only a point at the r²SCAN+rVV10 top, and is much lower there. Its own top may lie elsewhere on that path and be higher.", "r²SCAN+rVV10": 19.2, "PBEsol": 17.1, "LDA": 25.3, "HSE06": 8.0}], "agreement": {"margin": 2.0, "all methods": {"on_each_member's_sign": {"agree": 3, "disagree": 0}, "on_each_pair's_order": {"agree": 2, "disagree": 1}}, "LDA against r²SCAN+rVV10": {"on_each_member's_sign": {"agree": 3, "disagree": 0}, "on_each_pair's_order": {"agree": 3, "disagree": 0}, "mean_difference": 4.2, "mean_absolute_difference_as_percent_of_the_mean_size": 15.4, "mean_absolute_difference_in_changes_between_members_as_percent_of_their_mean_size": 27.7}, "HSE06 against r²SCAN+rVV10": {"on_each_member's_sign": {"agree": 3, "disagree": 0}, "on_each_pair's_order": {"agree": 2, "disagree": 1}, "mean_difference": -14.9, "mean_absolute_difference_as_percent_of_the_mean_size": 54.8, "mean_absolute_difference_in_changes_between_members_as_percent_of_their_mean_size": 87.7}, "PBEsol against r²SCAN+rVV10": {"on_each_member's_sign": {"agree": 2, "disagree": 0}, "on_each_pair's_order": {"agree": 1, "disagree": 0}, "mean_difference": -3.25, "mean_absolute_difference_as_percent_of_the_mean_size": 12.1, "mean_absolute_difference_in_changes_between_members_as_percent_of_their_mean_size": 14.8}}}, {"quantity": "the polarisation that reverses by the tetragonal structure, in μC/cm²", "methods_and_checks": ["DFT, from structures that the learned potential PET-MAD proposed. Each semilocal functional has its own relaxations, and any other method is a single point on those of r²SCAN+rVV10. A film is a bulk cell, strained from its own composition's stress-free polar phase. The nearest checks against measurements follow, for r²SCAN+rVV10. The polarisation by the tetragonal route, against spontaneous ones inferred from Y-doped HfO2 films: 12% off on 3 values (mark 20%). This met our marks. That polarisation, against √3 times the remanent one of (111) HfO2 films with Ce, Y or Zr: 2.1 times as large on 5 values (mark 20%); the changes are 46% off; 2 of 2 go the right way. This missed our marks. A remanent value counts only the part of a film that is polar and switches."], "members": [{"member": "Hf0.5Zr0.5O2", "note": "Its own record lists a doubt. In images of the route by the tetragonal structure, the DFT code warned of no_initial_moments.", "r²SCAN+rVV10": 49.4, "r²SCAN": 46.3, "PBEsol": 50.3, "LDA": 54.0}, {"member": "HfO2", "r²SCAN+rVV10": 48.8, "r²SCAN": 45.8, "PBEsol": 49.4, "LDA": 53.1}, {"member": "ZrO2", "note": "Its own record lists a doubt. In images of the route by the tetragonal structure, the DFT code warned of cancelled_moments, changed_order and no_initial_moments.", "r²SCAN+rVV10": 48.8, "r²SCAN": 45.6}], "agreement": {"margin": 0.3, "all methods": {"on_each_member's_sign": {"agree": 3, "disagree": 0}, "on_each_pair's_order": {"agree": 2, "disagree": 0, "too_close_to_tell": 1}}, "r²SCAN against r²SCAN+rVV10": {"on_each_member's_sign": {"agree": 3, "disagree": 0}, "on_each_pair's_order": {"agree": 2, "disagree": 0, "too_close_to_tell": 1}, "mean_difference": -3.1, "mean_absolute_difference_as_percent_of_the_mean_size": 6.3, "mean_absolute_difference_in_changes_between_members_as_percent_of_their_mean_size": 33.3}, "PBEsol against r²SCAN+rVV10": {"on_each_member's_sign": {"agree": 2, "disagree": 0}, "on_each_pair's_order": {"agree": 1, "disagree": 0}, "mean_difference": 0.75, "mean_absolute_difference_as_percent_of_the_mean_size": 1.5, "mean_absolute_difference_in_changes_between_members_as_percent_of_their_mean_size": 50.0}, "LDA against r²SCAN+rVV10": {"on_each_member's_sign": {"agree": 2, "disagree": 0}, "on_each_pair's_order": {"agree": 1, "disagree": 0}, "mean_difference": 4.45, "mean_absolute_difference_as_percent_of_the_mean_size": 9.1, "mean_absolute_difference_in_changes_between_members_as_percent_of_their_mean_size": 50.0}}}, {"quantity": "the polarisation that reverses across the cation planes, in μC/cm²", "methods_and_checks": ["DFT, from structures that the learned potential PET-MAD proposed. Each semilocal functional has its own relaxations, and any other method is a single point on those of r²SCAN+rVV10. A film is a bulk cell, strained from its own composition's stress-free polar phase. The nearest checks against measurements follow, for r²SCAN+rVV10. The polarisation by the tetragonal route, against spontaneous ones inferred from Y-doped HfO2 films: 12% off on 3 values (mark 20%). This met our marks. That polarisation, against √3 times the remanent one of (111) HfO2 films with Ce, Y or Zr: 2.1 times as large on 5 values (mark 20%); the changes are 46% off; 2 of 2 go the right way. This missed our marks. A remanent value counts only the part of a film that is polar and switches."], "members": [{"member": "Hf0.5Zr0.5O2", "r²SCAN+rVV10": 67.4, "r²SCAN": 69.8, "PBEsol": 66.6, "LDA": 64.8}, {"member": "HfO2", "r²SCAN+rVV10": 68.6, "r²SCAN": 70.9, "PBEsol": 68.1, "LDA": 66.4}, {"member": "ZrO2", "r²SCAN+rVV10": 66.7, "r²SCAN": 69.3, "PBEsol": 66.0, "LDA": 63.9}], "agreement": {"margin": 0.3, "all methods": {"on_each_member's_sign": {"agree": 3, "disagree": 0}, "on_each_pair's_order": {"agree": 3, "disagree": 0}}, "r²SCAN against r²SCAN+rVV10": {"on_each_member's_sign": {"agree": 3, "disagree": 0}, "on_each_pair's_order": {"agree": 3, "disagree": 0}, "mean_difference": 2.43, "mean_absolute_difference_as_percent_of_the_mean_size": 3.6, "mean_absolute_difference_in_changes_between_members_as_percent_of_their_mean_size": 15.8}, "PBEsol against r²SCAN+rVV10": {"on_each_member's_sign": {"agree": 3, "disagree": 0}, "on_each_pair's_order": {"agree": 3, "disagree": 0}, "mean_difference": -0.667, "mean_absolute_difference_as_percent_of_the_mean_size": 1.0, "mean_absolute_difference_in_changes_between_members_as_percent_of_their_mean_size": 15.8}, "LDA against r²SCAN+rVV10": {"on_each_member's_sign": {"agree": 3, "disagree": 0}, "on_each_pair's_order": {"agree": 3, "disagree": 0}, "mean_difference": -2.53, "mean_absolute_difference_as_percent_of_the_mean_size": 3.7, "mean_absolute_difference_in_changes_between_members_as_percent_of_their_mean_size": 31.6}}}]}